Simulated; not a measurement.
{"formula": "Sc2PdZn3", "space_group": "Fmmm", "property": "Bader charges", "method": {"name": "r²SCAN, with Bader's analysis of the density", "program": "our DFT code", "known_error": "In our tests on over 100 crystals, our DFT code's and VASP's mean charges of an element differed by 0.01 e in the median, and by about 0.3 e at most, in perchlorates, where our DFT code's match a calculation with all the electrons."}, "notes": ["Sites are numbered by element in the order of the structure's list, and are given only where an element's atoms differ by 0.05 e or more.", "A Bader charge is not an oxidation state: in a salt it's usually smaller, and in an alloy it also counts how the atoms share the space.", "Our own script averages the atoms' charges, and gives any maximum of the density on a bond between two like atoms of a non-metal or metalloid to those atoms.", "Electrons between the atoms, as in an electride, count as an atom's unless the density has a maximum there."], "structure": {"cell": {"a": 6.14, "b": 8.766, "c": 15.125}, "sites": [["Sc", "8f", 0.25, 0.25, 0.25], ["Sc", "8g", 0.2462, 0, 0], ["Pd", "8i", 0, 0, 0.1662], ["Zn", "8i", 0, 0, 0.3354], ["Zn", "16m", 0, 0.2465, 0.4177]], "relaxed_in": "r²SCAN", "starting_structure": "a calculated one from the Alexandria database"}, "values": {"mean_charges_e": {"Sc": 1.54, "Pd": -1.36, "Zn": -0.58}, "charges_of_unlike_sites_e": {"Zn1": -0.51, "Zn2": -0.61}, "mean_basin_volumes_Å3": {"Sc": 11.5, "Pd": 23.7, "Zn": 18.3}}, "ground_state": {"method": "r²SCAN", "program": "our DFT code", "energy_above_hull_meV_per_atom": 41, "magnetic_order": "none"}, "run_times": {"this_property": ["Our DFT code, r²SCAN single point with Bader charges (12 atoms, 504 k-points): 18 s on 16 vCPUs (AMD EPYC)."]}}